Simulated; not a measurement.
{"formula": "BaCu(CO3)F2", "space_group": "P6_3/m", "property": "electronic permittivity and Born charges", "method": {"name": "HSE06 perturbation theory, with the ions held, on the structure from r²SCAN, in its magnetic order", "program": "dft", "known_error": "In our tests of HSE06 on 15 magnetic insulators, beside four in which it gave no value or didn't finish, the electronic permittivity was typically 6% from the measured one, and no crystal's mean error was much over 10%, except in two compounds of Eu, whose values were 20 and 51% too high."}, "notes": ["The indices and the reflectance, at normal incidence, hold well below the gap and above the vibrations, and the polarisability is by Clausius and Mossotti's relation. A single permittivity is a mean over directions, and the single index and the reflectance follow from the mean electronic permittivity. The principal indices are listed lowest first, and the birefringence is their spread.", "Tensors have x along a and y in the plane of a and b, and a Born tensor is that of the atom at its site's listed position, with a row for each direction of the field.", "The structure's stability wasn't tested in HSE06.", "The remaining notes are on the crystal's structure and ground state.", "r²SCAN can choose the wrong magnetic order, or give one to a crystal that really has none."], "caution": "Some of these results are doubtful; see the notes after them.", "values": {"electronic_permittivity": 2.85, "refractive_index": 1.69, "principal_refractive_indices": [1.619, 1.723, 1.723], "birefringence": 0.105, "reflectance_below_the_gap": 0.066, "electronic_polarisability_Å3_per_formula_unit": 9.03, "electronic_permittivity_tensor": [[2.97, 0, 0], [0, 2.97, 0], [0, 0, 2.62]], "born_charges_e": [{"site": "Ba", "mean": 2.76, "tensor": [[2.74, -0.03, 0], [0.03, 2.74, 0], [0, 0, 2.8]]}, {"site": "Cu", "mean": 2.26, "tensor": [[2.3, 0.25, 0], [-0.25, 2.3, 0], [0, 0, 2.17]]}, {"site": "C", "mean": 2.41, "tensor": [[3.36, -0.54, 0], [0.54, 3.36, 0], [0, 0, 0.53]]}, {"site": "O", "mean": -1.69, "tensor": [[-1.85, -0.48, 0], [-0.73, -2.34, 0], [0, 0, -0.88]]}, {"site": "F", "mean": -1.17, "tensor": [[-1.05, -0.03, 0], [0.03, -1.05, 0], [0, 0, -1.43]]}]}, "structure": {"cell": {"a": 4.913, "c": 9.475}, "sites": [["Ba", "2b", 0, 0, 0], ["Cu", "2c", "1/3", "2/3", 0.25], ["C", "2d", "2/3", "1/3", 0.25], ["O", "6h", 0.3805, 0.1075, 0.25], ["F", "4f", "1/3", "2/3", 0.0502]], "relaxed_in": "r²SCAN", "starting_structure": "a calculated one from the Open Quantum Materials Database"}, "ground_state": {"method": "r²SCAN", "program": "dft", "energy_above_hull_meV_per_atom": 8, "magnetic_order": "ferromagnetic", "kind_of_order_is_decided_in_this_method": false}, "notes_on_the_results": {"notes": ["Where the gap without exact exchange is narrow or closed, as it is here, HSE06's electronic permittivity can be far off.", "The remaining notes are on the crystal's structure and ground state.", "The crystal lies 8 meV per atom above another structure of this formula, a measured one (COD 1000394) in space group Pbcm.", "The magnetic order is undecided, since the lowest states are too close to rank with confidence.", "Without a U, the gap in r²SCAN of a compound with moments on an open d shell can be several times too narrow."]}, "run_times": {"this_property": ["HSE06 single point (16 atoms, 75 k-points, spin-polarised): 19 s on 16 vCPUs (AMD EPYC).", "HSE06 DFPT permittivity and Born charges with their ground state (16 atoms, 75 k-points, further k-points of its own for the field's response, spin-polarised): 3.6 min on 32 vCPUs (Intel Xeon).", "Together these used 2.0 vCPU-hours."]}}